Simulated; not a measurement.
{"property": "migration barrier of a dopant or an impurity", "host": "GaN", "host_structure": "wurtzite", "guest": "Ti", "defect": "interstitial Ti", "charge": 2, "unpaired_electrons": 2, "choice_of_charge": "A rough first look in r²SCAN tried the charges +4, +3 and +2. This one was taken as the lowest of those over part of the gap. It needn't be the stable one at a given Fermi level.", "definition": "The highest point of the lowest path that was found on which the guest can travel without end in at least one direction, counted from the defect's lowest form (a form is a relaxed local minimum), at a fixed charge and spin. As for diffusion in equilibrium, the path needn't pass through that form, though a guest that starts there has to get out of it first. The guest may take a host atom's site while that atom stays beside it (within 3.3 Å for the lowest form, unless the path has a lower one, and about 4.7 Å on the way, or 0.3 Å more in the larger cell). It leaves out the energy to form the defect, and any trapping at others.", "method": "Plane-wave PAW DFT in our DFT code, on the host's r²SCAN lattice, with the supercell fixed and all atoms free. Forms were relaxed from many starts and joined by climbing-image elastic bands, in r²SCAN at 420 eV, in 96 sites with one mean-value k-point. The search then went on from its low forms and hops in 300 sites with one mean-value k-point. In all it took 168 relaxations and 130 bands in r²SCAN. r²SCAN's barrier is from single points on the deciding structures, at 520 eV with 2×2×2 k-points. HSE06's adds to each of those the change from r²SCAN to HSE06 in the 96-site cell, where both relaxed the forms and the bands. HSE06 had no search of its own. The number of unpaired electrons was held, and a path on which it changes could be lower. A charged cell has a uniform background, and no correction, which would nearly cancel in a barrier. There is no zero-point, thermal, spin–orbit or added dispersion term.", "known_errors": "Against measured barriers of interstitials, r²SCAN missed 13 in covalent semiconductors, mostly silicon, by 0.11 eV on average (at worst 0.75 too low); 5 of H, Li and He in TiO₂, SnO₂ and In₂O₃ by 0.42 eV on average (at worst 1.15 too low); and 10 loosely measured ones, most in nitrides, by 0.43 eV on average (at worst 1.15 too low). HSE06 did about as well. None was of a halogen or in HfO₂, ZrO₂ or Al₂O₃, and a measured barrier can include trapping or be along a harder direction. The search can miss a lower form or path. A second one, with other random starts and twice the effort, moved 3 of 97 barriers by over 0.1 eV. VASP, on the same structures, came within 0.02 eV of 18 r²SCAN barriers of closed-shell defects in hosts with a gap, on average, and 0.11 at worst.", "doubts": ["Some of these results are doubtful; see the notes after them."], "migration_barrier_eV": {"r2SCAN": 1.94, "HSE06": 2.09}, "r2SCAN_barrier_is_for_travel": "within the (0 0 1) plane", "directions": {"about": "These are r²SCAN's as relaxed, and those by extent count from form A. Directions and planes are in the conventional cell, and stand for their equivalents, which together may span more dimensions than one path does. All but the lowest had a lighter search, and so are upper bounds.", "r2SCAN_barriers_by_extent_of_travel_eV": {"within the (0 0 1) plane": 1.94, "in all three dimensions": 2.12}}, "path": {"about": "Structures and energies here are r²SCAN's as relaxed, before the final single points, and energies count from form A. A letter stands for all of a form's copies by symmetry, and a hop may be taken either way. Up to five of the lowest forms are listed, with those on the path. Other atoms than those named may lie well off their sites.", "forms": {"A": {"r2SCAN_energy_eV": 0.0, "is": "Ti between the sites. Nearest to the guest are 3 N at 2.12 Å, 3 Ga at 2.34 Å and 3 N at 2.36 Å."}, "B": {"r2SCAN_energy_eV": 1.15, "is": "Ti 0.6 Å from a site of Ga, with a displaced Ga atom 2.5 Å from it. Nearest to the guest are 3 N at 1.93 to 2.05 Å."}, "C": {"r2SCAN_energy_eV": 1.44, "is": "Ti 0.3 Å from a site of Ga, with a displaced Ga atom 2.5 Å from it. Nearest to the guest are 2 N at 1.92 Å and 2 N at 2.16 Å."}, "D": {"r2SCAN_energy_eV": 1.49, "is": "Ti between the sites, with a displaced Ga atom 2.4 Å from it. Nearest to the guest are 4 N at 1.86 to 2.05 Å."}, "E": {"r2SCAN_energy_eV": 2.06, "is": "Ti between the sites. Nearest to the guest are 2 N at 1.89 to 1.90 Å, 2 N at 2.28 to 2.29 Å and 1 Ga at 2.29 Å."}}, "hops": [{"hop": 1, "between": ["A", "B"], "largest_moves": "Ti by 2.1 Å and Ga by 1.9 Å", "r2SCAN_energies_along_it_eV": [0.0, 0.47, 1.15, 1.94, 1.62, 1.4, 1.15], "is_the_highest": true, "its_moments_or_occupations_change_on_the_way": true}], "a_sequence_of_hops_that_repeats": [1, 1], "at_the_highest_saddle": "Nearest to the guest are 3 N at 1.87 to 2.04 Å and 1 Ga at 2.32 Å."}, "other_spins_with_energies_over_this_lowest_form": [{"unpaired_electrons": 0, "is_a_closed_shell": true, "lowest_form_eV": {"r2SCAN": 0.39, "HSE06": 0.57}, "top_of_its_path_eV": {"r2SCAN": 1.26, "HSE06": 1.52}}], "r2SCAN_as_relaxed_by_sites_in_the_supercell_eV": {"96": 1.97, "300": 1.94, "96, for the larger cell's form and saddle": 1.96}, "structures": {"about": "The cells are the host's r²SCAN ones. The atoms are those within 4.5 Å of the guest, in Å from it, as r²SCAN relaxed them. The saddle needn't lie beside the lowest form.", "space_group": "P6_3mc (186)", "conventional_cell_ang": [[3.183, 0.0, 0.0], [-1.591, 2.757, 0.0], [0.0, 0.0, 5.183]], "supercell_ang": [[0.0, 0.0, 15.55], [15.915, 0.0, 0.0], [-7.957, 13.783, 0.0]], "lowest_form": ["Ti 0.00 0.00 0.00", "N 0.00 1.83 1.06", "N 1.58 -0.92 1.06", "N -1.59 -0.92 1.06", "Ga 1.81 -1.05 -1.06", "Ga 0.00 2.09 -1.06", "Ga -1.81 -1.05 -1.05", "N 1.57 0.91 -1.50", "N -1.58 0.91 -1.50", "N 0.00 -1.82 -1.50", "Ga 1.68 0.97 1.79", "Ga 0.00 -1.95 1.79", "Ga -1.69 0.97 1.79", "Ga 3.20 1.85 -0.88", "Ga -3.21 1.85 -0.88", "Ga 0.00 -3.70 -0.88", "N 3.21 1.85 1.07", "N 0.00 -3.71 1.07", "N -3.21 1.85 1.07", "Ga 1.60 0.92 -3.50", "Ga 0.00 -1.85 -3.50", "Ga -1.60 0.92 -3.50", "Ga 0.00 3.70 1.71", "Ga 3.20 -1.85 1.71", "Ga -3.21 -1.85 1.71", "N 1.59 0.92 3.70", "N -1.60 0.92 3.70", "N 0.00 -1.85 3.70", "N 3.32 -1.92 -1.59", "N 0.00 3.83 -1.59", "N -3.32 -1.92 -1.59", "N 1.60 -0.93 -4.09", "N 0.00 1.85 -4.09", "N -1.61 -0.93 -4.09"], "highest_saddle": ["Ti 0.00 0.00 0.00", "N -1.76 -0.36 0.49", "N 0.15 0.71 -1.85", "N 1.90 -0.11 0.73", "Ga 0.75 1.20 1.84", "Ga -1.80 -0.33 -1.56", "Ga 1.99 -0.26 -1.44", "N 0.26 2.64 0.70", "Ga -1.50 -2.10 1.34", "Ga 0.20 2.63 -1.29", "N 0.19 -2.85 0.68", "Ga 1.82 -2.01 1.37", "Ga 0.20 -2.92 -1.29", "N -1.44 -2.11 -2.00", "N 1.83 -2.07 -1.96", "Ga -3.08 0.75 1.31", "N 0.26 0.80 3.55", "N -3.17 0.81 -2.01", "Ga 3.52 0.79 1.36", "Ga 0.18 0.74 -3.88", "N -2.98 2.58 0.68", "Ga -1.40 3.50 1.35", "N 3.45 0.78 -1.94", "N -1.40 -1.99 3.27", "Ga -1.41 -0.16 3.93", "Ga -3.01 2.61 -1.27", "N -1.40 3.49 -1.90", "N 1.80 -1.99 3.30", "Ga 1.88 3.62 1.33", "N -3.06 -2.99 0.67", "N 3.42 2.61 0.69", "N 1.80 3.50 -1.90", "Ga -3.05 -3.00 -1.28", "Ga 1.87 -0.20 4.05", "Ga 3.40 2.61 -1.27", "N -2.98 0.76 3.26"]}, "notes_on_the_results": {"doubts": ["If the spin changes on the way, to 0 unpaired electrons, the barrier in r²SCAN could be as low as 1.26 eV. The crossing between the spins wasn't calculated.", "If the spin changes on the way, to 0 unpaired electrons, the barrier in HSE06 could be as low as 1.52 eV. The crossing between the spins wasn't calculated."]}, "warnings_in_any_run_including_those_set_aside": {"cutoff_below_recommended": "The cutoff of 420 eV is below the recommended 500 eV.", "changed_orbitals": "An atom's p, d or f electrons moved to other orbitals or atoms between two SCF runs.", "changed_spin": "The magnetic moment of an atom or the cell changed by 0.2 Bohr magnetons between two SCF runs.", "neb_electronic_states": "The barrier may be based on energies from two different electronic states.", "barrier_in_doubt": "The path is highest at an end point, so it has no barrier, to the accuracy of force_tolerance.", "neb_end_point": "The last end point has a residual force of 0.0525 eV/Å, so the barrier from this end point is underestimated.", "lost_moment": "An atom or the cell lost its initial magnetic moment."}, "run_times": ["a first look at one charge, with several r²SCAN relaxations side by side, in our DFT code (97 atoms): 505 s on 16 vCPUs (AMD EPYC).", "a stretch of the search, which is many r²SCAN relaxations and elastic bands, in our DFT code, 8 runs (97 to 301 atoms): 1,020 to 6,938 s each on 16 vCPUs (AMD EPYC).", "r²SCAN single point, in our DFT code, 6 runs (97 atoms): 12 to 32 s each on 16 vCPUs (AMD EPYC).", "a stretch of the search, which is many r²SCAN relaxations and elastic bands, in our DFT code, 3 runs (301 atoms): 6,419 to 7,801 s each on 32 vCPUs (AMD EPYC).", "r²SCAN single point, at the higher cutoff and on the finer mesh, in our DFT code, 8 runs (301 atoms): 397 to 960 s each on 16 vCPUs (AMD EPYC).", "r²SCAN single point, at the higher cutoff and on the finer mesh, in our DFT code (301 atoms): 543 s on 32 vCPUs (AMD EPYC).", "relaxations in r²SCAN and then in HSE06, in our DFT code, 4 runs (97 atoms): 148 to 294 s each on 16 vCPUs (AMD EPYC).", "elastic bands in r²SCAN and then in HSE06, with their ends' relaxations, in our DFT code, 4 runs (97 atoms): 873 to 3,516 s each on 16 vCPUs (AMD EPYC).", "HSE06 single point, in our DFT code, 2 runs (97 atoms): 72 to 167 s each on 16 vCPUs (AMD EPYC).", "r²SCAN single points that test a closed shell against spin-polarised states, in our DFT code (301 atoms): 1,090 s on 16 vCPUs (AMD EPYC).", "r²SCAN and HSE06 single points that test a closed shell against spin-polarised states, in our DFT code, 2 runs (97 atoms): 525 to 567 s each on 16 vCPUs (AMD EPYC)."]}